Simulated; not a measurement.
{"film": "organosilicate glass (SiCOH) with CH₂ as a quarter of its bridges", "guest": "Na", "charge": "+1", "method": "Plane-wave PAW DFT in our DFT code, at Γ, in fixed periodic cells with one added atom of the guest. Many starts were proposed by a learned potential, and r²SCAN found every structure here, with a cutoff of 330 eV, coarse grids and a held total spin. Energies are single points at those structures, with a free spin and the program's search for lower electronic states, in r²SCAN, r²SCAN+rVV10 and PBEsol at 570 eV, and in HSE06 and DD-PBE0 at 510 eV. (The cutoffs are smooth, and the program's warnings quote their upper ends, 10% higher.) Another method may prefer another site, spin or path than r²SCAN's. DD-PBE0 is PBE0 with 1/ε∞ of exact exchange, here 0.44. A full shell with a wide gap was tested for a magnetic state only in r²SCAN. There is no spin–orbit coupling, and no thermal or zero-point term. A cell's highest filled and lowest empty Kohn–Sham levels are given where they lie at the guest, shifted for its images, which can put them outside the gap.", "cells": "The film is modelled by 5 periodic cells, with no surface, which were chosen from 12 for a low energy and a wide gap. Each was built from chosen groups, with no dangling bond, by Wooten, Winer and Weaire's bond switching on our own rough springs, at a chosen 1.75 g/cm³, so its chemistry is assumed, and a deposited film has more defects. The learned potential PET-MAD-S 1.6 then relaxed each, with or without a brief anneal, and kept whichever of 50 or more local disturbances lowered it, and r²SCAN+rVV10 relaxed it to zero stress. This record uses 3 of them.", "check_against_measurements": "This film and charge haven't been checked. In the method's main check, which it missed, singly charged ions' barriers in SiO₂ and As₂Se₃ were about a quarter too low. Six looser comparisons were from 56% too low to 31% too high, and four disputed or doubtful measurements were missed by factors of 2 to 9.", "known_errors": "Cells' barriers scatter by a median 21% of their mean. A missed chain leaves a barrier too high, and a missed site too low. Searched twice as hard from another seed, 11 barriers under 2.8 eV moved by a mean of 7% (37% at worst). Higher ones are usually too high: 11 moved by a mean of 12% (39% at worst), mostly downwards. The RPA, at r²SCAN's structures, differed from 113 full shells' barriers by a mean of 4%, and VASP's r²SCAN from 14 barriers by 1%. In cells four times as large, 9 barriers at charge +1 moved by a mean of 1.4%, and 3 other saddles weren't found again. Real films have rarer and deeper traps, and other defects, than a few small cells do.", "film_alone": {"atoms_in_a_cell": {"Si": 32, "C": 16, "O": 48, "H": 32}, "density_g_per_cm3": 1.85, "r²SCAN_permittivity_at_Γ_as_a_median_of_three_cells": {"static": 3.51, "optical": 2.25}, "gap_at_Γ_eV": {"r²SCAN": 5.6, "r²SCAN+rVV10": 5.43, "PBEsol": 5.04, "HSE06": 6.34, "DD-PBE0": 8.67}}, "definitions": "A cell's barrier is the highest top on the lowest chain of hops found that takes the guest from its lowest site to a site at least 10 Å away, and counts from the lowest site. The search, in r²SCAN, pulled the guest from the low sites in many directions, ran elastic bands between some of them, converged the saddles that mattered, and relaxed to both sides of each. The other methods were run only at the first site and r²SCAN's one or two highest tops, so they can miss their own highest. It's that atom's own barrier, with no field and no other defect. The charge is the whole cell's, and the barrier has no correction for its images. The film's strain energy is that of its atoms as they stand, with the guest taken away, over the untouched film. Its lasting change compares the last site with the first, each emptied and relaxed. Two of the film's atoms count as bonded up to 0.33 Å over their covalent radii's sum, unless both are Si, Ge, B or P and they share two or more N, O or C neighbours. A bond is listed as broken or made only if their distance also changes by over 0.5 Å, and a metal's contacts with metals, Si or Ge aren't listed.", "this_charge's_mean_energy_over_the_stablest_at_mid-gap_eV": {"r²SCAN": 0.0, "HSE06": 0.0}, "mean_barrier_eV": {"r²SCAN": 0.69, "r²SCAN+rVV10": 0.7, "PBEsol": 0.69, "HSE06": 0.68, "DD-PBE0": 0.7}, "methods_spread_percent_of_r²SCAN's": 3, "methods_agree_on_the_cells'_order": true, "rates": {"about": "log₁₀ of the rate a second of such a move, from each method's mean barrier, with an assumed prefactor of 10¹³ a second, no field, and the film and the charge unchanged. An error of 0.2 eV is 1.5 powers of ten at 400 °C.", "100 °C": {"r²SCAN": 3.7, "r²SCAN+rVV10": 3.5, "PBEsol": 3.7, "HSE06": 3.8, "DD-PBE0": 3.5, "r²SCAN's_slowest_and_fastest_cells": [2.2, 4.7]}, "400 °C": {"r²SCAN": 7.8, "r²SCAN+rVV10": 7.8, "PBEsol": 7.8, "HSE06": 7.9, "DD-PBE0": 7.8, "r²SCAN's_slowest_and_fastest_cells": [7.0, 8.4]}}, "by_cell": {"cell 1": {"search": "164 pulls and 5 bands met 19 sites and 7 converged saddles, in 4,014 force calls, of which the last 3,548 gained little or nothing.", "barrier_eV": {"r²SCAN": 0.62, "r²SCAN+rVV10": 0.63, "PBEsol": 0.63, "HSE06": 0.6, "DD-PBE0": 0.61, "RPA on r²SCAN's orbitals, at Γ only, with a screening cutoff of 400 eV": 0.62}, "r²SCAN": {"lowest_site": {"film's_bonds_changed": "none", "neighbours_Å": "O 2.41, O 2.42, O 2.52, O 2.69, O 2.91", "guest's_Bader_charge_e": 0.91, "cell's_moment_μB": 0, "film's_strain_energy_eV": 0.4, "atoms_within_3.6_Å_of_the_guest_xyz": "O -1.22 2.02 -0.46; O 1.60 0.49 -1.76; O 0.58 0.98 2.25; O -0.64 -2.32 -1.21; H -0.84 -2.05 1.65; O 1.20 2.61 0.42; O -2.97 0.17 0.01; O 3.00 -0.31 0.28; Si 2.73 -0.62 -1.29; O -1.96 0.42 2.36; O 1.95 -2.05 -1.34; Si 0.02 3.08 -0.59; C -1.85 -2.23 1.27; Si -2.80 -0.64 1.42; Si -2.84 1.74 -0.47; Si -0.63 0.56 3.27; Si 0.64 -2.54 -2.16; Si 1.43 2.37 2.01"}, "highest_top": {"distance_from_the_lowest_site_Å": 7.2, "film's_bonds_changed_since_then": "none", "neighbours_Å": "O 2.22, O 2.23, H 2.29, O 2.35", "guest's_Bader_charge_e": 0.9, "cell's_moment_μB": 0, "film's_strain_energy_eV": 0.51, "atoms_within_3.6_Å_of_the_guest_xyz": "O -1.97 0.46 0.92; O 0.23 0.44 2.18; H 2.24 -0.50 0.13; O 0.29 1.27 -1.96; C 2.59 0.20 -0.64; Si 1.61 0.30 -2.21; Si -1.38 0.65 2.45; O 0.96 -1.15 -2.57; H -2.07 -2.27 -0.21; Si -3.38 -0.27 0.47; O 2.17 2.32 1.35"}, "hops": [{"top_eV": 0.55, "neighbours_at_the_top_Å": "O 2.32, O 2.32, O 2.58", "next_site_eV": 0.41, "neighbours_there_Å": "O 2.41, O 2.53, O 2.59, O 2.68, O 2.85, O 2.87", "guest_moves_Å": 4.9, "film's_largest_move_Å": 0.7, "lesser_sites_passed": 1}, {"top_eV": 0.62, "neighbours_at_the_top_Å": "O 2.22, O 2.23, H 2.29, O 2.35", "next_site_eV": 0.16, "neighbours_there_Å": "O 2.31, O 2.43, O 2.44, O 2.46", "guest_moves_Å": 4.2, "film's_largest_move_Å": 0.6}, {"top_eV": 0.46, "top_is": "a site with next to no barrier beside it", "neighbours_at_the_top_Å": "O 2.34, O 2.54, O 2.55", "next_site_eV": 0.46, "neighbours_there_Å": "O 2.34, O 2.54, O 2.55", "guest_moves_Å": 2.5, "film's_largest_move_Å": 0.3}], "film's_bonds_changed_at_the_end": "none", "lasting_change_in_the_film_eV": 0.0}}, "cell 2": {"search": "162 pulls and 7 bands met 25 sites and 11 converged saddles, in 4,232 force calls, of which the last 3,560 gained little or nothing.", "barrier_eV": {"r²SCAN": 0.66, "r²SCAN+rVV10": 0.66, "PBEsol": 0.66, "HSE06": 0.65, "DD-PBE0": 0.67}, "r²SCAN": {"lowest_site": {"film's_bonds_changed": "none", "neighbours_Å": "O 2.43, O 2.50, O 2.53, O 2.59", "guest's_Bader_charge_e": 0.93, "cell's_moment_μB": 0, "film's_strain_energy_eV": 0.34, "atoms_within_3.6_Å_of_the_guest_xyz": "O -1.16 1.69 1.31; O 1.60 1.19 -1.51; O -2.25 0.85 -0.78; O 0.46 -0.95 -2.36; H 1.35 -2.48 -0.02; Si 0.86 0.58 -2.87; Si -2.48 1.92 0.40; O 3.23 -0.39 -0.17; O 1.17 2.28 2.10; C 0.95 -3.23 -0.71; Si 3.16 1.05 -0.97; Si -2.29 0.97 -2.43; H -0.07 -3.48 -0.37; C -0.69 1.62 -3.09; Si -0.36 2.64 2.37"}, "highest_top": {"distance_from_the_lowest_site_Å": 7.8, "film's_bonds_changed_since_then": "none", "neighbours_Å": "O 2.45, O 2.47, O 2.84", "guest's_Bader_charge_e": 0.94, "cell's_moment_μB": 0, "film's_strain_energy_eV": 0.31, "atoms_within_3.6_Å_of_the_guest_xyz": "O -1.94 1.37 0.58; O 2.06 0.97 -0.95; O -2.66 -0.82 -0.58; H -0.21 2.98 -0.70; Si -2.93 0.79 -0.60; Si 1.35 1.73 -2.24; O 0.71 0.55 -3.17; H 2.14 -1.50 -2.09; H 1.52 0.84 2.87; O -2.37 1.37 -1.99; C -0.01 2.93 -1.78"}, "hops": [{"top_eV": 0.41, "neighbours_at_the_top_Å": "O 2.32, O 2.43", "next_site_eV": 0.32, "neighbours_there_Å": "O 2.33, O 2.38, O 2.77", "guest_moves_Å": 4.9, "film's_largest_move_Å": 0.3}, {"top_eV": 0.65, "neighbours_at_the_top_Å": "H 2.27, O 2.44, O 2.46", "next_site_eV": 0.53, "neighbours_there_Å": "O 2.42, O 2.44, H 2.53, O 2.64, O 2.80", "guest_moves_Å": 3.9, "film's_largest_move_Å": 0.4}, {"top_eV": 0.66, "neighbours_at_the_top_Å": "O 2.45, O 2.47, O 2.84", "next_site_eV": 0.48, "neighbours_there_Å": "H 2.35, O 2.36, O 2.37, O 2.52, H 2.52, O 2.65", "guest_moves_Å": 3.0, "film's_largest_move_Å": 0.3, "lesser_sites_passed": 1}, {"top_eV": 0.6, "neighbours_at_the_top_Å": "H 2.07, O 2.27, O 2.28, O 2.38, O 2.43", "next_site_eV": 0.52, "neighbours_there_Å": "H 2.26, O 2.30, O 2.35, H 2.44, O 2.56", "guest_moves_Å": 2.4, "film's_largest_move_Å": 0.5}], "film's_bonds_changed_at_the_end": "none", "lasting_change_in_the_film_eV": 0.0}}, "cell 3": {"search": "174 pulls and 6 bands met 18 sites and 6 converged saddles, in 4,130 force calls, of which the last 3,532 gained little or nothing.", "barrier_eV": {"r²SCAN": 0.8, "r²SCAN+rVV10": 0.8, "PBEsol": 0.77, "HSE06": 0.8, "DD-PBE0": 0.8}, "r²SCAN": {"lowest_site": {"film's_bonds_changed": "none", "neighbours_Å": "O 2.38, O 2.46, O 2.47, O 2.50, O 2.67", "guest's_Bader_charge_e": 0.91, "cell's_moment_μB": 0, "film's_strain_energy_eV": 0.35, "atoms_within_3.6_Å_of_the_guest_xyz": "O 1.20 1.36 -1.54; O -1.82 0.29 1.62; O 0.73 -2.05 -1.17; O 0.59 0.39 2.40; O -1.22 2.11 -1.08; H -0.62 -2.45 1.73; H -1.99 -2.11 -1.06; Si -0.92 0.72 2.91; Si 0.06 2.44 -2.05; H 1.11 -2.65 1.46; O 2.74 -0.80 1.68; Si -0.05 -3.39 -0.48; C 0.14 -3.16 1.37; Si 2.69 0.88 -2.08; Si 2.16 -2.05 -1.99"}, "highest_top": {"distance_from_the_lowest_site_Å": 7.7, "film's_bonds_changed_since_then": "none", "neighbours_Å": "O 2.39, O 2.44, O 2.55, O 2.76, O 2.83", "guest's_Bader_charge_e": 0.92, "cell's_moment_μB": 0, "film's_strain_energy_eV": 0.47, "atoms_within_3.6_Å_of_the_guest_xyz": "O -2.04 -0.14 -1.24; O -1.68 -1.55 0.86; O -0.73 2.00 -1.41; H 1.83 0.63 1.70; O 0.62 -1.91 1.89; O 2.00 -1.97 -0.28; Si -1.72 1.06 -2.30; Si -2.74 -1.33 -0.35; Si 2.13 -1.79 1.34; C 2.70 -0.04 1.65; Si -0.93 -2.34 2.09"}, "hops": [{"top_eV": 0.8, "neighbours_at_the_top_Å": "O 2.39, O 2.44, O 2.55, O 2.76, O 2.83", "next_site_eV": 0.42, "neighbours_there_Å": "O 2.39, O 2.42, O 2.47, O 2.55", "guest_moves_Å": 9.4, "film's_largest_move_Å": 0.6, "lesser_sites_passed": 4}, {"top_eV": 0.53, "neighbours_at_the_top_Å": "O 2.29, O 2.32, O 2.46", "next_site_eV": 0.49, "neighbours_there_Å": "O 2.43, O 2.54, O 2.68, O 2.81", "guest_moves_Å": 2.2, "film's_largest_move_Å": 0.4}], "film's_bonds_changed_at_the_end": "none", "lasting_change_in_the_film_eV": 0.0}}}, "run_times": ["further relaxations at one charge, in r²SCAN at the searches' cutoff, in our DFT code, 3 runs (129 atoms): 746 to 1,508 s each on 8 vCPUs (AMD EPYC, Intel Xeon).", "a stretch of the search for hops, in r²SCAN at the searches' cutoff, in our DFT code, 7 runs (129 atoms): 184 to 7,397 s each on 8 vCPUs (AMD EPYC, Intel Xeon).", "single points in r²SCAN, with the search for lower states, in our DFT code, 7 runs (128 to 129 atoms): 93 to 347 s each on 8 vCPUs (AMD EPYC).", "single points in r²SCAN, then r²SCAN+rVV10, then PBEsol, with the search for lower states, in our DFT code, 8 runs (129 atoms): 87 to 184 s each on 8 vCPUs (AMD EPYC, Intel Xeon).", "single points in HSE06, then DD-PBE0, with the search for lower states, in our DFT code, 8 runs (129 atoms): 14 to 25 s each on one H200.", "relaxations of the film with the guest taken out, in r²SCAN at the searches' cutoff, in our DFT code, 3 runs (128 atoms): 155 to 220 s each on 4 vCPUs (AMD EPYC).", "single point with r²SCAN, then the RPA, in our DFT code, 3 runs (129 atoms): 49 to 53 s each on one H200."]}